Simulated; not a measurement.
{"formula": "Sc4Pd2CuZn", "space_group": "R-3m", "property": "optical response and colour of a metal", "method": {"name": "r²SCAN", "program": "dft", "known_error": "In our tests on 21 metals, its reflectance near 633 nm missed the measured one by 4 percentage points in the median, but by 19 to 28 in copper, TiN and AuAl₂, and in an earlier test by 38 in VN."}, "notes": ["The spectrum is that of independent particles, without local fields or spin–orbit coupling. The free electrons' damping isn't calculated, but taken as 0.1 eV. The transitions between bands are smeared by 0.1 eV, and their lifetimes, which would smooth peaks and dips, are left out.", "A reflectance is a flat surface's at normal incidence, and the colour is that of its mirror reflection in daylight. They and ε are means over polarisations. The film is free-standing and has that mean ε, and the sunlight is AM1.5G. The sphere is far smaller than the wavelength, and a value for a range is a mean over photon energy. The dip is the lowest clear local minimum from 390 to 750 nm, and its place is only rough.", "The lowest plasmon is taken as the first energy at which ε₁ rises through zero with an ε₂ under 2, or under 5 if that zero is sharp. The strongest peak of energy loss can lie far higher. Over 8 eV ε₁ often grazes zero, so the plasmon can be many eV wide, and another zero could have counted. Its energy hasn't been tested against measurement."], "structure": {"cell": {"a": 4.653, "c": 22.799}, "sites": [["Sc", "6c", 0, 0, 0.1226], ["Sc", "6c", 0, 0, 0.3729], ["Pd", "6c", 0, 0, 0.2473], ["Cu", "3a", 0, 0, 0], ["Zn", "3b", 0, 0, 0.5]], "relaxed_in": "r²SCAN", "starting_structure": "a calculated one from the Alexandria database"}, "values": {"unscreened_plasma_energy_of_free_electrons_eV": 4.69, "least_unscreened_plasma_energy_over_polarisations_eV": 4.63, "polarisation_of_plasmon_and_onset": "none, as they are those of the mean ε", "lowest_plasmon_eV": 13.16, "interband_onset_eV": null, "reflectance_percent": {"450 nm": 26, "550 nm": 33, "633 nm": 52, "650 nm": 54}, "permittivity_at_633_nm": {"ε1": -3.8, "ε2": 6.1}, "dip_in_reflectance": {"wavelength_nm": 470, "reflectance_percent": 25}, "interband_ε2": {"0.5 eV": 90, "0.75 eV": 22, "1 eV": 10, "1.25 eV": 5.8, "1.5 eV": 6.3, "2 eV": 5.6, "3 eV": 7.4, "5 eV": 8.9}, "plasmonic_quality_−ε1/ε2_at_633_nm": 0.62, "colour_CIELAB": {"L*": 67, "a*": 13, "b*": 13, "C*": 18}, "sunlight_absorbed_by_an_opaque_piece_percent": 39, "daylight_through_a_10_nm_film_percent": 58, "width_of_hyperbolic_range_eV": 0.0, "absorption_of_a_small_sphere_in_water_um2_per_um3": {"400 to 700 nm": 27, "700 to 1350 nm": 8.5}, "mean_interband_ε2_from_800_to_2500_nm": 18}, "ground_state": {"method": "r²SCAN", "program": "dft", "energy_above_hull_meV_per_atom": 11, "magnetic_order": "none"}, "notes_on_the_results": {"notes": ["The free electrons' plasma energy is 4.69 eV (4.7 across c and 4.6 along c). The mean ε₁ first rises through zero at 2.28 eV, but with an ε₂ of 5.4 that is too damped to count as a plasmon. The lowest zero that is sharp, or has little loss, is the plasmon at 13.16 eV.", "Up to 8 eV, the mean ε₂ of the transitions between bands has a local peak of 11 at 5.4 eV. It is already over 1 at 0.3 eV, the lowest energy that is looked at, so no onset is given. A clear window, in which it stays under 1 just above the plasmon, is looked for only where the plasmon lies under 5 eV.", "Between 0.5 and 5 eV, a small sphere of it in water absorbs with its most prominent peak at 2.08 eV, where its cross-section for each volume is 39 μm² per μm³ and ε is −2.4 + 5.3i. By 5 eV that cross-section has risen further, to 48. The sphere's plasmon needs ε₁ near −3.5 and a small ε₂."]}, "run_times": {"this_property": ["r²SCAN single point with independent-particle optics (8 atoms, 500 k-points, 73 empty bands): 34 min on 4 vCPUs (Intel Xeon)."]}}